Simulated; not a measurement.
{"formula": "K2HAt", "space_group": "Pnma", "property": "relaxed structure and formation energy", "method": {"name": "r²SCAN+rVV10", "program": "our DFT code", "known_error": "On compounds with a large volume per atom in our tests, it missed measured formation enthalpies by 0.06 eV per atom and volumes by 1.7% on average."}, "notes": ["A learned potential took the relaxation's first steps, and DFT finished it. No distortion of lower symmetry was looked for, except any that an order of spins or orbitals brings, so the crystal may be unstable against one.", "The values with spin–orbit coupling rest on a further run, with no atom moved. All the others leave it out. In our tests on six compounds, our DFT code and VASP differed by 0.01 eV per atom on average in the coupling's effect on the formation energy.", "The hull is built from a list of measured and predicted phases of these elements, in the same method. Most of those were relaxed by a learned potential and then loosely by DFT, which in a few left the potential's cell as it was.", "The formation energy leaves out zero-point energy, which matters with so much hydrogen.", "A label such as K1 counts that element's sites, in the structure's order.", "The formation energy is relative to bcc K, H₂ molecules and solid At₂ (a calculated form, as the solid has never been made).", "Our list of phases has no other structure of this formula, so none was compared.", "Nearly all the compounds of At from which the hull is built are copies of like elements' compounds, so a missing competing phase is likelier than usual.", "Spin–orbit coupling, left out unless a result names it, is strong in At. In our r²SCAN tests it raised four astatides' formation energies by 0.2 eV per At atom, lowered KAtF₄'s by as much, and narrowed the astatides' gaps by up to 0.9 eV.", "Astatine has no stable isotope, so this crystal is radioactive.", "The gap in r²SCAN+rVV10 is typically 20 to 30% too narrow, by our tests.", "With spin–orbit coupling a gap in r²SCAN+rVV10 is usually too narrow, so it needn't be nearer the real one than the gap without."], "values": {"formation_energy_eV_per_atom": -0.881, "energy_above_hull_meV_per_atom": 19, "band_gap_eV": 3.82, "gap_is_direct": true, "least_direct_gap_eV": 3.82, "density_g_per_cm3": 3.71, "volume_Å3_per_atom": 32.36, "magnetic_order": "none", "formation_energy_with_spin_orbit_eV_per_atom": -0.823, "band_gap_with_spin_orbit_eV": 3.63, "least_direct_gap_with_spin_orbit_eV": 3.63, "dimensions_of_bonding": 3, "is_polar": false, "nearest_neighbours_Å": {"K–H": 2.63, "K–At": 3.56}, "neighbours": {"K1": "2 H at 2.63 and 2.70 Å (162° apart) and 4 At (2 at 3.56 and 2 at 3.63 Å) [KH₂At₄ octahedron, angles 83 to 106°]", "K2": "3 H (1 at 2.73 and 2 at 2.77 Å), 5 K (2 at 3.70, 2 at 3.86 and 1 at 4.15 Å) and 5 At at 3.84 to 4.18 Å [KH₃At₅ triangular dodecahedron]", "H": "5 K at 2.63 to 2.77 Å", "At": "9 K at 3.56 to 4.18 Å"}, "lowest_mixture_of_other_formulas": [{"formula": "KAt", "space_group": "Fm-3m", "share_of_atoms": 0.5, "formation_energy_eV_per_atom": -1.491, "structure_is_by_analogy": true}, {"formula": "KH", "space_group": "Fm-3m", "share_of_atoms": 0.5, "formation_energy_eV_per_atom": -0.309, "structure_is_from": "the Materials Project"}], "energy_above_that_mixture_meV_per_atom": 19}, "structure": {"cell": {"a": 7.732, "b": 5.162, "c": 12.972}, "sites": [["K", "4c", 0.1337, 0.25, 0.229], ["K", "4c", 0.1506, 0.25, 0.5489], ["H", "4c", 0.423, 0.25, 0.1117], ["At", "4c", 0.1366, 0.25, 0.8708]], "relaxed_in": "r²SCAN+rVV10", "before_relaxation": {"source": "a guess, made by putting other elements into another crystal's structure, with its cell estimated from like compounds, by learned potentials and a fit to DFT's volumes", "space_group": "Pnma", "cell": {"a": 7.779, "b": 5.171, "c": 13.9}, "sites": [["K", "4c", 0.1426, 0.25, 0.2353], ["K", "4c", 0.1586, 0.25, 0.5416], ["H", "4c", 0.4214, 0.25, 0.1126], ["At", "4c", 0.134, 0.25, 0.8763]]}}, "notes_on_the_results": {"notes": ["Without a learned potential's first steps, DFT ends in a similar structure, which isn't clearly lower.", "The relaxed crystal is itself among the listed phases, one built by analogy with a form of K₂HI.", "No moments survive from a start with parallel spins.", "The band gap is direct, at a point near k = (0.3, 0, 0). Here k is in the reciprocal axes of the conventional cell."]}, "run_times": {"relaxation_and_ground_state": ["The learned potential PET-MAD, first guess at the structure, which DFT may not use (16 atoms): 22 s on 4 vCPUs (Intel Xeon).", "Our DFT code, r²SCAN+rVV10 single point, 3 runs (16 atoms): from 23 s (12 k-points) to 1.7 min (24 k-points, spin-polarised) on 4 vCPUs (Intel Xeon), summing to 3.4 min.", "Our DFT code, r²SCAN+rVV10 single point, 2 runs (16 atoms): 21 s (105 k-points) and 23 s (80 k-points) on 16 vCPUs (Intel Xeon).", "Our DFT code, r²SCAN+rVV10 relaxation, 2 runs (16 atoms, 24 k-points): 34 s (8 steps) and 2.4 min (35 steps) on 16 vCPUs (AMD EPYC).", "Our DFT code, r²SCAN+rVV10 relaxation (16 atoms, 12 k-points, 5 steps): 2.3 min on 4 vCPUs (Intel Xeon).", "Our DFT code, r²SCAN+rVV10 single point with band energies, 2 runs (16 atoms, 24 k-points): 10 s (bands at 44 k-points) and 18 s (bands at 18 k-points) on 16 vCPUs.", "Our DFT code, r²SCAN+rVV10+SOC single point with band energies, 2 runs (16 atoms, 12 k-points): 39 s (bands at 14 k-points) and 7.8 min (with a search for the band edges over many further k-points) on 16 vCPUs (AMD EPYC).", "Together these used 3.8 vCPU-hours."]}}